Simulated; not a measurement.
{"formula": "Mn5Sn7", "space_group": "I4mm", "property": "orbital make-up of the electronic states", "method": {"name": "r²SCAN, with Löwdin's projections of the states", "program": "our DFT code", "known_error": "In our tests on 61 crystals, our DFT code and VASP agreed within 0.05 eV on a centre and 1 point on a share nine times in ten, but another choice of orbitals often changes a share by 10 to 60% of itself, and typically moves a centre by 0.1 eV, or by 0.3 for an early metal's d and 0.7 for a metal's p."}, "notes": ["Our DFT code projects the states on free atoms' orbitals, made orthogonal by Löwdin's method, and our own script averages over energy, so counts and shares are approximate.", "A shell's centre is the mean energy of the middle 80% of its filled states, over all its element's atoms, and its marks are the means around their 10% and 90% points. Its count includes its share of the bonds, so a formally empty shell has one too.", "Energies are from the Fermi level, and states are counted down to −12 eV, or −17 for Sn 5s and Sn 5p. A shell may have gaps between its marks, so its centre is a mean and needn't be a level. Weight in a distant band can pull a mark far out, and the centre too.", "Densities of states are of both spins, and are converged to about 5%, except beside narrow peaks and in dips. Those at the Fermi level are averaged over about 0.1 eV, so beside a steep edge they take in its tail.", "The rest of the states lies in shells that aren't named, such as most elements' outer s, or in no orbital, as between the atoms. Most metals' empty p shells aren't projected on, so their neighbours' counts and shares take in part of that weight.", "These states are calculated without spin–orbit coupling, which would split Sn 5p.", "The remaining notes are on the crystal's structure and ground state.", "r²SCAN puts grey tin, the reference for Sn, about 0.1 eV per atom too far below white tin, the metal (against the real difference in Mehl et al., arXiv:2010.07168). So a metal's formation energy can be about 0.1 eV too high for each Sn atom, as our fit to measured intermetallics also finds, with a wide scatter. That changes its energy above the hull only where elemental Sn is a competing phase.", "A non-collinear magnetic order, of which none was calculated, may be lower.", "r²SCAN can give a metal moments that are too large, or that the real one lacks, and can choose the wrong order.", "r²SCAN's large moments on Mn made several metals' volumes over 5% too large in our tests."], "caution": "The crystal's structure or ground state is in some doubt; see the notes after the results.", "structure": {"cell": {"a": 8.767, "c": 6.633}, "sites": [["Mn", "2a", 0, 0, 0], ["Mn", "8d", 0.2267, 0, 0.2991], ["Sn", "2a", 0, 0, 0.5994], ["Sn", "4b", 0, 0.5, 0.043], ["Sn", "8c", 0.2157, 0.2157, 0.9664]], "relaxed_in": "r²SCAN", "starting_structure": "a calculated one from the Alexandria database"}, "values": {"filled_shells": {"Mn 3d": {"electrons_per_atom": 5.7, "centre_eV": -3.07, "lower_mark_eV": -4.5, "upper_mark_eV": -1.0}, "Sn 5s": {"electrons_per_atom": 1.6, "centre_eV": -7.44, "lower_mark_eV": -10.0, "upper_mark_eV": -2.5}, "Sn 5p": {"electrons_per_atom": 2.8, "centre_eV": -3.32, "lower_mark_eV": -7.5, "upper_mark_eV": -0.8}}, "states_at_the_fermi_level_per_eV_per_atom": 0.5, "mean_states_per_eV_per_atom_in_ranges_from_the_fermi_level": {"−1.5 to 0 eV": 0.5, "−0.3 to 0 eV": 0.53, "0 to 0.3 eV": 0.59, "0 to 1.5 eV": 0.77}, "shares_at_the_fermi_level_percent": {"Mn 3d": 53, "Sn 5p": 33, "Sn 5s": 6, "the rest": 8}, "states_at_the_fermi_level_per_eV_per_atom_of_its_element": {"Mn 3d": 0.64, "Sn 5s": 0.052, "Sn 5p": 0.28}}, "ground_state": {"method": "r²SCAN", "program": "our DFT code", "energy_above_hull_meV_per_atom": 79, "magnetic_order": "ferrimagnetic", "kind_of_order_is_decided_in_this_method": false}, "notes_on_the_results": {"notes": ["Within 1.5 eV of the Fermi level the density of states, per eV and atom and averaged over about 0.1 eV, is highest (1.02) at +1.45 eV. Within 1.5 eV of the Fermi level it is lowest (0.37) at −0.75 eV.", "The remaining notes are on the crystal's structure and ground state.", "The magnetic order is undecided, since the lowest states are too close to rank with confidence."]}, "run_times": {"this_property": ["Our DFT code, r²SCAN single point with density of states (12 atoms, 7×7×7 k-mesh, 13×13×13 k-mesh for the density of states, spin-polarised): 2.1 min on 16 vCPUs (AMD EPYC)."]}}